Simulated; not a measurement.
{"title": "Diffusion of Zn through Ti₂N, by Ti vacancies", "series": ["Guests in Ti₂N, on the Ti site", "Zn in conducting nitrides, on a metal's site"], "method": "Plane-wave PAW DFT in our DFT code, in a neutral periodic cell of the ideal crystal, of fixed size, at 0 K, with no zero-point energy or spin–orbit coupling. The learned potential PET-MAD-S 1.6 proposed starting structures, and gives none of the values. r²SCAN relaxed them with quicker settings: a 2×2×2 k-mesh, a smearing of 0.2 eV, coarser grids, larger cores for a host's late metals, and plane waves that fade out around 390 eV. r²SCAN's energies are single points at those structures, on a 6×6×6 mesh (interpolated from a coarser one) with that cutoff at 510 eV and a search for lower electronic and magnetic states, and are extrapolated from a smearing of 0.1 eV to none. PBEsol, RPBE and optB86b-vdW gave single points on the coarse mesh, with spin only where r²SCAN has moments and with those structures stretched to each one's own lattice, and take r²SCAN's correction for the mesh.", "search": "The potential found 22 forms and tried 87 paths between them. r²SCAN then made 16 relaxations, screened the saddles that could matter by single points, and made 9 climbing-image elastic bands, from bent starts. No saddle's vibrations were calculated. The search allows one vacancy, within 5.2 Å of the guest, and at most one host atom on a wrong site, so it leaves out clusters of vacancies. This is diffusion through the perfect lattice, while in a real film grain boundaries are often much faster.", "definitions": "The migration barrier is the highest saddle of the lowest path found on which the guest can travel without end, over the defect's lowest form. The pair has to travel as a whole, so the vacancy must also get round the guest, or leave it and come back. A binding energy is positive where the two attract. The activation energies are the highest saddle over the lone guest on its site, with and without the cost of making the vacancy, and hold at low temperature while few guests are paired. But where a vacancy costs less than the binding energy, most guests on these sites are paired in equilibrium, so the one with equilibrium vacancies counts from the pair, and equals the migration barrier. Clusters aren't allowed for. A guest that prefers another sort of site has to pay that difference too. A removed host atom goes to a reservoir at either of two limits. Each is where the host meets that pure element (hexagonal close-packed Ti; N₂ gas) or, if that comes first, where the other element's vacancies cost nothing. Each method has its own limits, which are named as in r²SCAN. These are outer bounds, which ignore antisites, the host's other compounds and any that the guest would form. A relaxation volume is by how much the defect would swell the crystal at a fixed shape (which the bulk modulus also assumes), and directions are on the conventional cell's three axes.", "known_errors": "Against measurements, the main method's activation energies with equilibrium vacancies, taken at a pure element's chemical potential or midway between the two and not at these records' narrower limits, were 51% off on average (2.25 eV, and at worst 101% too high, for Mo in MoSi₂) for 10 cases in TiC, ZrC, NbC, NiAl, MoSi₂, TiSi₂, CoSi₂ and TiN, and 9 were too high. That misses our mark for the values. The other functionals erred alike. The cell's size and the search's limits explain a part. The rest, which wasn't tested, is probably that real samples are off stoichiometry, and diffuse by clusters of defects or along boundaries. So diffusion in a real film may be many decades faster. The barrier wasn't checked apart from the other terms. In tests, a final mesh 1.6 times as dense moved 9 barriers by 0.01 eV on average (0.4% of their size, and 0.03 eV at most), and 21 vacancies' formation energies by 0.03 eV on average (1.4% of their size, and 0.13 eV at most). Cells of twice the size moved 14 barriers by 0.09 eV on average (3.0% of their size, and 0.39 eV at most), and 12 vacancies' formation energies by 0.07 eV on average (2.3% of their size, and 0.29 eV at most). VASP in our DFT code's place moved 7 barriers by 0.01 eV on average (0.3% of their size, and 0.02 eV at most), and 4 vacancies' formation energies by 0.01 eV on average (0.3% of their size, and 0.02 eV at most). The search can miss a lower path or form. Of 53 routes that a test searched again, twice as hard and with other potentials, 4 ended with a saddle or a resting form over 0.1 eV lower, and 2 with one that much higher, by up to 23% of the barrier. Binding energies are less sure in proportion. The denser mesh moved 7 of them by 0.03 eV on average (9% of their size, and 0.06 eV at most), and the larger cells moved 10 by 0.04 eV (10%, and 0.14 eV at most).", "host": {"name": "Ti₂N", "structure": "anti-rutile", "space_group": "P4_2/mnm (136)", "r²SCAN lattice constants, Å": [4.935, 4.935, 3.023], "r²SCAN bulk modulus, GPa": 217, "supercell": "96 sites, at least 11.57 Å from their images", "formation energy, eV per atom": {"r²SCAN": -1.47, "PBEsol": -1.47, "RPBE": -1.18, "optB86b-vdW": -1.45}, "r²SCAN chemical potentials, in eV from the pure elements'": {"Ti-rich": {"Ti": 0.0, "N": -4.4}, "N-rich": {"Ti": -2.2, "N": 0.0}}}, "values": {"migration barrier, eV": {"r²SCAN": 2.25, "PBEsol": 2.23, "RPBE": 2.08, "optB86b-vdW": 2.11}, "vacancy's formation energy, eV": {"against pure Ti": {"r²SCAN": 3.86, "PBEsol": 4.1, "RPBE": 3.46, "optB86b-vdW": 3.94}, "Ti-rich": {"r²SCAN": 3.86, "PBEsol": 4.1, "RPBE": 3.46, "optB86b-vdW": 3.94}, "N-rich": {"r²SCAN": 1.66, "PBEsol": 1.89, "RPBE": 1.69, "optB86b-vdW": 1.76}}, "activation energy with equilibrium vacancies, eV": {"Ti-rich": {"r²SCAN": 5.82, "PBEsol": 6.04, "RPBE": 5.29, "optB86b-vdW": 5.77}, "N-rich": {"r²SCAN": 3.62, "PBEsol": 3.83, "RPBE": 3.51, "optB86b-vdW": 3.6}}, "binding energy of the lowest pair, eV": {"r²SCAN": 0.3, "PBEsol": 0.29, "RPBE": 0.26, "optB86b-vdW": 0.27}, "activation energy at a fixed concentration of vacancies, eV": {"r²SCAN": 1.96, "PBEsol": 1.94, "RPBE": 1.82, "optB86b-vdW": 1.83}, "r²SCAN binding energy of a pair 4.66 Å apart, partly with the quicker settings, eV": 0.02, "directions": "That barrier is for travel along [0 0 1] or any equivalent. A vacancy that goes further than 5.2 Å from the guest wasn't tried, and might open more directions at that barrier.", "migration barrier in all three dimensions (an upper bound), eV": {"r²SCAN": 2.27, "PBEsol": 2.23, "RPBE": 2.08, "optB86b-vdW": 2.13}, "agreement": "r²SCAN, PBEsol, RPBE and optB86b-vdW put the migration barrier from 2.08 to 2.25 eV, a spread of 8% of r²SCAN's value."}, "rates": {"about": "Each is log₁₀ of a rate in s⁻¹, as ν exp(−E/kT) with that functional's energy. ν is 5.3 THz, the frequency in a sine-shaped well of the limiting hop's r²SCAN height, length and mass. That leaves out the entropy and the number of equivalent hops, which can add two or more decades, and an error of 0.1 eV is 0.75 decades at 400 °C.", "one pair's passages over the highest saddle": {"100 °C": {"r²SCAN": -17.7, "PBEsol": -17.4, "RPBE": -15.4, "optB86b-vdW": -15.7}, "400 °C": {"r²SCAN": -4.1, "PBEsol": -4.0, "RPBE": -2.9, "optB86b-vdW": -3.0}, "800 °C": {"r²SCAN": 2.1, "PBEsol": 2.3, "RPBE": 2.9, "optB86b-vdW": 2.8}}}, "the lowest form, in r²SCAN": {"form": "The guest is on a site of Ti, 0.06 Å from its centre. Empty site: Ti (2.8 Å from the guest).", "guest's nearest atoms' distances, Å": {"N": [2.13, 2.13, 2.15]}, "guest's moment, μB": 0.0, "relaxation volume, Å³": -2.5, "atoms around the guest (x y z from it, Å)": "N 1.01 1.00 -1.59; N 1.01 1.01 1.59; N -1.52 -1.52 0.00; Ti -0.45 2.40 1.53; Ti -0.45 2.40 -1.53; Ti 2.40 -0.45 1.53; Ti 2.40 -0.45 -1.53; Ti -2.51 -0.51 1.49; Ti -0.51 -2.51 1.48; Ti -2.51 -0.51 -1.49; Ti -0.51 -2.51 -1.49; Ti -0.05 -0.05 3.08; Ti -0.05 -0.05 -3.08"}, "the highest saddle, in r²SCAN": {"on a hop in which": "an atom of Ti moves 2.84 Å", "guest's nearest atoms' distances, Å": {"N": [2.2, 2.2], "Ti": [2.69, 2.71, 2.71, 2.79, 2.79]}, "guest's moment, μB": 0.01, "relaxation volume, Å³": -1.1, "atoms around the guest (x y z from it, Å)": "N 1.33 0.86 1.52; N 1.33 0.86 -1.52; Ti 0.07 -2.69 0.00; Ti -2.15 -0.65 1.52; Ti -2.15 -0.65 -1.52; Ti -0.14 2.32 -1.53; Ti -0.14 2.32 1.53; Ti 2.27 1.85 0.00; Ti 0.31 -0.23 2.98; Ti 0.31 -0.23 -2.98; Ti -2.63 1.85 0.00; Ti 2.79 -0.60 1.50; Ti 2.79 -0.59 -1.50"}, "path": {"about": "Energies here are r²SCAN's with the quicker settings, over form A, which is the lowest with the final ones. These hops can be repeated without end, and each round advances the guest by 3.02 Å along [0 0 1] on average.", "forms": {"A": {"energy, eV": 0.0, "form": "The guest is on a site of Ti, 0.06 Å from its centre. Empty site: Ti (2.8 Å from the guest)."}, "B": {"energy, eV": -0.02, "form": "The guest is on a site of Ti, 0.03 Å from its centre. Empty site: Ti (3.0 Å from the guest)."}, "C": {"energy, eV": 0.04, "form": "The guest lies off the sites, 0.86 Å from the nearest. Empty sites: Ti (0.9 Å from the guest), Ti (2.2 Å from the guest)."}, "D": {"energy, eV": 0.01, "form": "The guest is on a site of Ti, 0.26 Å from its centre. Empty or shared sites: N (1.8 Å from the guest), Ti (2.7 Å from the guest). An atom of N (3.9 Å from the guest) lies off the sites, 1.9 Å from an atom of Ti."}}, "hops": [{"from": "B", "to": "B", "in which": "the guest moves 2.99 Å", "top, eV": null, "note": "Its top wasn't converged in DFT, but was judged to lie below the highest."}, {"from": "B", "to": "C", "in which": "an atom of Ti moves 2.89 Å", "top, eV": 2.15}, {"from": "C", "to": "D", "in which": "an atom of N moves 2.37 Å", "top, eV": null, "note": "Its top wasn't converged in DFT, but was judged to lie below the highest."}, {"from": "D", "to": "D", "in which": "an atom of Ti moves 2.84 Å", "top, eV": 2.26}, {"from": "D", "to": "C", "in which": "an atom of N moves 2.37 Å", "top, eV": null, "note": "Its top wasn't converged in DFT, but was judged to lie below the highest."}, {"from": "C", "to": "B", "in which": "an atom of Ti moves 2.89 Å", "top, eV": 2.15}]}, "run_times": ["r²SCAN relaxation of the perfect supercell, in our DFT code (96 atoms): 59 s on 16 vCPUs (AMD EPYC).", "r²SCAN single points at the full cutoff, on the fine mesh with a search for lower electronic states, and on the coarse mesh, in our DFT code, 9 runs (95 to 96 atoms): 547 to 3,251 s each on 16 vCPUs (AMD EPYC, Intel Xeon).", "single points in PBEsol, RPBE, optB86b-vdW, in our DFT code, 4 runs (95 to 96 atoms): 85 to 2,683 s each on 8 vCPUs (AMD EPYC, Intel Xeon).", "relaxations of a reference crystal or molecule in each functional, in our DFT code, 8 runs (2 to 6 atoms): 7 to 43 s each on 8 vCPUs (AMD EPYC).", "a search for forms and paths with the learned potential PET-MAD-S 1.6, which only proposes structures (95 atoms): 864 s on 8 vCPUs (Intel Xeon).", "a stretch of the search for the lowest path, which is many r²SCAN relaxations and elastic bands, in our DFT code, 2 runs (95 atoms): 915 to 2,720 s each on 16 vCPUs (AMD EPYC, Intel Xeon).", "a search for single sites' forms with the learned potential PET-MAD-S 1.6, which only proposes structures, 2 runs (95 to 96 atoms): 105 to 418 s each on 4 vCPUs (AMD EPYC).", "r²SCAN relaxations of one site, in our DFT code, 2 runs (95 to 96 atoms): 57 to 261 s each on 8 vCPUs (AMD EPYC)."]}